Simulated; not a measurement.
{"property": "XPS core-level shifts at a defect", "host": "Hf₀.₅Zr₀.₅O₂ in hafnia's polar orthorhombic form, with Hf and Zr in alternate (001) planes", "formula": "HfZrO4", "space_group": "Pc", "defect": "N on a site of O next to Y on a site of Hf", "symbol": "N_O–Y_Hf(0)", "charge": 0, "series": ["Core-level shifts of N in Hf₀.₅Zr₀.₅O₂ in hafnia's polar orthorhombic form, with Hf and Zr in alternate (001) planes", "Core-level shifts of Y in Hf₀.₅Zr₀.₅O₂ in hafnia's polar orthorhombic form, with Hf and Zr in alternate (001) planes", "Core-level shifts of the host's atoms around a guest on a site of O next to Y on a site of Hf in Hf₀.₅Zr₀.₅O₂ in hafnia's polar orthorhombic form, with Hf and Zr in alternate (001) planes"], "method": "Every value is calculated by DFT, and not measured, in the plane-wave PAW program VASP 6.6.1. The cell has 144 sites, on a lattice from r²SCAN in our DFT code, with one mean-value k-point, a cutoff of 410 eV and the PAW files Hf_sv_GW, N, O, Y_sv and Zr_sv. The start is the lowest state of this charge in an earlier search of many sites, shapes and spins, in r²SCAN and HSE06. Its relaxation is in the meta-GGA r²SCAN, as a closed shell. That state's bonds, charges and core levels are used to choose at most three atoms, within 5.5 Å of the defect. On that structure, r²SCAN, the screened hybrid HSE06 and the GGA PBEsol give each one's binding energy as the difference of two total energies (ΔSCF), without and with a whole core hole. Its electron leaves the cell, the valence electrons relax, and the atoms and the other core electrons are held. The hole has no spin, and there is no spin–orbit coupling. Such an energy holds a constant of the PAW file, so only its shift is given, from a reference in the same supercell. Our own code aligns each cell with the perfect one by its far atoms' core levels, and takes out the potential of a charged defect's images, as Kumagai and Oba's point charges (Phys. Rev. B 89, 195205) in the crystal's calculated static permittivity. Bader charges are from critic2, with the smooth valence density summed in the whole density's basins, so they can differ from all-electron ones. The warm-ups start from neutral atoms' density, which in a charged cell draws a harmless warning from VASP's mixer (BRMIX).", "definitions": "A positive shift is to a higher binding energy. It's that between two peaks of one sample, with one Fermi level, in the limit of few defects. A defect that moves the Fermi level also moves all the peaks together, which isn't counted. A charged defect's own potential is counted, with no screening by free carriers or by a nearby defect of the other sign. The initial-state part is from the Kohn–Sham core level in the ground state, and the screening part is the rest, which is negative where the electrons screen the hole better than at the reference. The final state is the one that an SCF with a closed shell reached, and there are no satellites, widths or intensities. Few atoms lie beside a dilute defect, so a shift doesn't show that its peak could be seen. A small v is a vacancy.", "lab_check": "This method missed its lab check, whose mark was a mean miss of 25%. On 36 shifts of a host's atom with one or two known bonds changed, r²SCAN's mean miss was 0.63 eV, or 56% of the measured shifts' mean size (59% in HSE06 and 52% in PBEsol). Of the 34 that were measured at 0.3 eV or more, it gave 33 the right sign and 1 almost no shift, but it gave the smaller shift of Si–H in silicon the wrong sign. All are lines of O, C, Si, Ge or As, so no metal's line was checked, and none was measured at a lone defect in a bulk crystal. They are of the same bond at a surface, at an interface or in a film, where its strain, screening and charge differ. Our shift was too large in 13 of the 14 where our defect was charged (mostly O–H), and too small in 15 of the 22 where it was neutral. On 6 shifts between two forms of a guest, mostly in heavily doped or implanted samples, r²SCAN's mean miss was 2.55 eV (89%), with every sign right. Most of that miss is from two shifts in SiO₂ between forms of opposite charge, which it made about 2.5 times too large.", "known_error": "In our tests in r²SCAN, a cell about twice as large moved 35 shifts at 16 charged defects by a mean 0.02 eV (1.5% of their mean size) and at most 0.08, and 12 shifts at 6 neutral ones by a mean 0.04 eV (6%) and at most 0.15, at a deep defect in silicon. A cutoff of 600 eV with harder PAW files for the light elements moved 20 shifts by a mean 0.01 eV (0.7%). Like atoms' core levels in the perfect cells differ by up to 0.04 eV, and mostly by under 0.01, so a shift of under 0.1 eV means little. Searching 61 defects again, with three times the random moves, found a lower state at 7 of their 183 stable charges (4%).", "lines": [{"line": "N 1s", "atom": "N1", "which": "the defect's own N", "neighbours_in_r²SCAN": "1 O at 1.54 Å, 2 Zr at 2.14 to 2.15 Å, 1 Y at 2.40 Å and 1 Hf at 2.84 Å", "Bader_charge_in_r²SCAN_e": -0.99, "against": "the line of N_O(-1) in the same crystal", "shift_eV": {"r²SCAN": 2.42, "HSE06": 2.46, "PBEsol": 2.28}, "agreement_between_methods": "The three methods agree on the sign. They span 0.18 eV, or 8% of their mean size.", "parts_in_r²SCAN_eV": {"initial_state": 2.14, "screening": 0.28}, "alignment_and_images_included_in_r²SCAN_eV": 0.09, "reference_sites_in_r²SCAN": [{"neighbours": "2 Hf at 2.09 to 2.18 Å, 2 Zr at 2.10 to 2.17 Å and 4 O at 2.57 to 2.69 Å", "Bader_charge_e": -1.66}]}, {"line": "Y 3d", "atom": "Y2", "which": "the defect's own Y", "neighbours_in_r²SCAN": "7 O at 2.17 to 3.02 Å and 1 N at 2.40 Å", "Bader_charge_in_r²SCAN_e": 2.23, "against": "the line of Y_Hf(-1) in the same crystal", "shift_eV": {"r²SCAN": 0.16, "HSE06": 0.17, "PBEsol": 0.15}, "agreement_between_methods": "The three methods agree on the sign. They span 0.02 eV, or 13% of their mean size.", "parts_in_r²SCAN_eV": {"initial_state": 0.23, "screening": -0.07}, "alignment_and_images_included_in_r²SCAN_eV": 0.14, "reference_sites_in_r²SCAN": [{"neighbours": "7 O at 2.16 to 2.35 Å", "Bader_charge_e": 2.24}]}, {"line": "Zr 3d", "atom": "Zr5", "which": "the Zr whose bonds the defect changes most, or one of several such, which is on or near a site of its own, 2.2 Å from the nearest part of the defect", "neighbours_in_r²SCAN": "6 O at 2.06 to 2.25 Å and 1 N at 2.15 Å", "Bader_charge_in_r²SCAN_e": 2.59, "against": "the line of Zr in the perfect crystal", "shift_eV": {"r²SCAN": -0.34, "HSE06": -0.36, "PBEsol": -0.31}, "agreement_between_methods": "The three methods agree on the sign. They span 0.05 eV, or 15% of their mean size.", "parts_in_r²SCAN_eV": {"initial_state": -0.3, "screening": -0.04}, "alignment_and_images_included_in_r²SCAN_eV": -0.04, "reference_sites_in_r²SCAN": [{"neighbours": "7 O at 2.04 to 2.26 Å", "Bader_charge_e": 2.67}]}], "structure_in_r²SCAN": {"shape": "One N lies 0.57 Å from a 3-fold site of O, with 1 O at 1.54 Å, 2 Zr at 2.14 to 2.15 Å, 1 Y at 2.40 Å and 1 Hf at 2.84 Å. One Y lies on a 7-fold site of Hf, with 7 O at 2.17 to 3.02 Å and 1 N at 2.40 Å. Those two atoms are 2.40 Å apart. Of the host's other atoms, these have drawn apart: Zr–O from 2.16 to 2.89 Å. The site of O that holds N is of kind 4 of 4, which has 2 Zr at 2.04 to 2.16 Å and 1 Hf at 2.13 Å in the perfect crystal.", "largest_force_eV_per_Å": 0.03, "triplet_above_the_closed_shell_at_this_structure_and_k_point_eV": 2.99, "nearest_and_most_shifted_atoms": {"columns": "atom, x, y and z (Å from the defect's middle), Bader charge (e), and initial-state shift (eV; Hf 4f, N 1s, O 1s, Y 3d and Zr 3d) from its own site in the perfect crystal, or for one of the defect's own atoms from its reference", "rows": ["N1 0.502 0.623 0.895 -0.99 +2.14", "Y2 -0.502 -0.622 -0.895 +2.23 +0.23", "O3 1.993 0.985 0.833 -0.94 +1.93", "Zr4 -0.837 2.116 1.633 +2.62 -0.20", "Zr5 1.802 -0.879 1.720 +2.59 -0.30", "O6 -1.468 1.115 -1.755 -1.33 -0.34", "O7 -1.926 -1.721 0.433 -1.35 -0.25", "O8 1.243 0.455 -1.845 -1.32 -0.32", "O9 0.631 -2.104 -2.212 -1.36 -0.27", "O10 0.745 -2.129 0.419 -1.34 -0.08", "O11 -2.141 -1.730 -2.197 -1.34 -0.13", "O12 0.749 3.168 0.311 -1.32 -0.08", "O13 1.269 0.267 3.585 -1.32 -0.15", "Hf14 2.031 2.083 -1.004 +2.64 -0.12", "O15 -2.424 0.951 0.815 -1.34 +0.26", "O16 0.566 3.017 2.920 -1.34 +0.08", "O17 -4.721 -2.001 -2.128 -1.32 +0.27"]}, "references": {"N_O(-1)": "One N lies on a 4-fold site of O, with 2 Hf at 2.09 to 2.18 Å, 2 Zr at 2.10 to 2.17 Å and 4 O at 2.57 to 2.69 Å. The site of O that holds N is of kind 1 of 4, which has 2 Hf at 2.12 to 2.24 Å and 2 Zr at 2.15 to 2.26 Å in the perfect crystal.", "Y_Hf(-1)": "One Y lies on a 7-fold site of Hf, with 7 O at 2.16 to 2.35 Å."}, "primitive_cell_Å": ["0.0000 5.0511 0.0000", "-0.0077 0.0000 5.0781", "5.2654 0.0000 -0.0080"], "supercell_matrix": [[-2, 1, -1], [1, -2, -1], [-1, -2, 1]], "nearest_image_Å": 12.5}, "run_times": ["r²SCAN relaxation in VASP, with core levels and a triplet's single point, 3 runs (144 atoms): 676 to 1,362 s each on 16 vCPUs (AMD EPYC).", "r²SCAN relaxation of the perfect cell in VASP, with core levels (144 atoms): 748 s on 16 vCPUs (AMD EPYC).", "r²SCAN single point in VASP, and its Bader charges in critic2, 4 runs (144 atoms): 177 to 351 s each on 16 vCPUs (AMD EPYC, Intel Xeon).", "r²SCAN single points without a core hole and with each, in VASP, from a semilocal warm-up, 5 runs (144 atoms): 450 to 1,578 s each on 16 vCPUs (AMD EPYC, Intel Xeon).", "HSE06 single point without a core hole, in VASP, from a semilocal warm-up, 4 runs (144 atoms): 1,276 to 1,847 s each on 16 vCPUs (AMD EPYC).", "HSE06 single point with a core hole, in VASP, from a semilocal warm-up, 10 runs (144 atoms): 953 to 1,997 s each on 16 vCPUs (AMD EPYC, Intel Xeon).", "PBEsol single points without a core hole and with each, in VASP, from a semilocal warm-up, 5 runs (144 atoms): 316 to 577 s each on 16 vCPUs (AMD EPYC).", "PBEsol single point without a core hole, in VASP, from a semilocal warm-up (144 atoms): 122 s on 16 vCPUs (AMD EPYC)."]}